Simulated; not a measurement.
{"formula": "LaScS2", "space_group": "R3m", "property": "relaxed structure and formation energy", "method": {"name": "r²SCAN", "program": "dft", "known_error": "On compounds other than oxides and halides in our tests, it missed measured formation enthalpies by 0.06 eV per atom and volumes by 1.6% on average. Its competing phases and elements may have used any of our builds. Put on one zero, their energies agreed within 0.13 meV per atom in nine of ten, but about one magnetic run in fifty ended in another state."}, "notes": ["A learned potential took the relaxation's first steps, and DFT finished it. No distortion of lower symmetry was looked for, except any that an order of spins or orbitals brings, so the crystal may be unstable against one.", "The hull is built from a list of measured and predicted phases of these elements, in the same method. Most of those were relaxed by a learned potential and then loosely by DFT, which in a few left the potential's cell as it was.", "In our tests the cohesive energies of 22 transition metals missed by 0.4 eV per atom on average, and a compound carries its elements' errors in proportion.", "The states at the Fermi level are averaged over about 0.1 eV.", "A label such as S1 counts that element's sites, in the structure's order.", "The formation energy is relative to double hcp La, hcp Sc (ferromagnetic in r²SCAN, unlike the real metal; the moments lower that metal by about 40 meV per Sc atom) and orthorhombic S₈.", "Our list of phases has no other structure of this formula, so none was compared."], "structure": {"cell": {"a": 3.829, "c": 20.493}, "sites": [["La", "3a", 0, 0, 0], ["Sc", "3a", 0, 0, 0.1763], ["S", "3a", 0, 0, 0.5747], ["S", "3a", 0, 0, 0.767]], "relaxed_in": "r²SCAN", "before_relaxation": {"source": "a calculated one from the Alexandria database", "space_group": "R3m", "cell": {"a": 3.835, "c": 20.396}, "sites": [["La", "3a", 0, 0, 0], ["Sc", "3a", 0, 0, 0.1765], ["S", "3a", 0, 0, 0.5755], ["S", "3a", 0, 0, 0.7663]]}}, "values": {"formation_energy_eV_per_atom": -2.191, "energy_above_hull_meV_per_atom": 88, "cohesive_energy_eV_per_atom": 5.66, "band_gap_eV": 0.0, "states_at_fermi_level_per_eV_per_atom": 0.28, "unenhanced_sommerfeld_coefficient_mJ_per_K2_per_mol_of_atoms": 0.66, "density_g_per_cm3": 4.75, "volume_Å3_per_atom": 21.68, "magnetic_order": "none", "dimensions_of_bonding": 3, "is_polar": true, "nearest_neighbours_Å": {"Sc–S": 2.58, "La–S": 2.9}, "neighbours": {"La": "6 S (3 at 2.90 and 3 at 3.02 Å), 1 Sc at 3.61 Å and 6 La at 3.83 Å [LaS₆ trigonal prism]", "Sc": "6 S (3 at 2.58 and 3 at 2.70 Å) and 1 La at 3.61 Å [ScS₆ octahedron, angles 87 to 96°]", "S1": "3 Sc at 2.58 Å and 3 La at 2.90 Å", "S2": "3 Sc at 2.70 Å and 3 La at 3.02 Å"}, "shortest_distances_of_other_pairs_Å": {"Sc–Sc": 3.83}, "lowest_mixture_of_other_formulas": [{"formula": "LaS", "space_group": "Fm-3m", "share_of_atoms": 0.5, "formation_energy_eV_per_atom": -2.435, "structure_is_from": "the Materials Project"}, {"formula": "ScS", "space_group": "P6_3/mmc", "share_of_atoms": 0.5, "formation_energy_eV_per_atom": -2.123, "structure_is_by_analogy": true}], "energy_above_that_mixture_meV_per_atom": 88}, "notes_on_the_results": {"notes": ["Through its 6 S, La shares a face with 1 Sc, edges with 6 La and 3 Sc, and corners with 9 Sc. Through its 6 S, Sc shares a face with 1 La, edges with 3 La and 6 Sc, and corners with 9 La.", "No lower state came from starting with parallel or opposed spins.", "It has no gap, as the valence and conduction bands overlap, by at least 0.54 eV."]}, "run_times": {"relaxation_and_ground_state": ["The learned potential PET-MAD, first guess at the structure, which DFT may not use (4 atoms): 9 s on 4 vCPUs (Intel Xeon).", "r²SCAN single point, 8 runs: from 6 s (4 atoms, 400 k-points, light settings) to 47 s (8 atoms, 200 k-points, spin-polarised, light settings) on 4 vCPUs (Intel Xeon), summing to 2.7 min.", "r²SCAN relaxation (4 atoms, 500 k-points, 4 steps): 12 s on 4 vCPUs (Intel Xeon).", "r²SCAN relaxation (4 atoms, 2,916 k-points, 5 steps): 33 s on 16 vCPUs (Intel Xeon).", "r²SCAN single point with band energies, 3 runs (4 atoms, 500 k-points): from 9 s (bands at 33 k-points) to 16 s (bands at 300 k-points) on 4 vCPUs (Intel Xeon), summing to 34 s.", "r²SCAN single point with band energies (4 atoms, 500 k-points, bands at 970 k-points): 16 s on 16 vCPUs (Intel Xeon).", "Together these used 27 vCPU-minutes."]}}